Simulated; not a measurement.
{"series": "Ru(Me-amd)2(CO)2* → Ru(CH3NC(CH3)NCH2)(Me-amd)(CO)2* + H* (Me-amd is N,N'-dimethylacetamidinate, C4H9N2) on Ru(10-15)", "what_changes": "the layer that covers the face", "about": "These values are gathered from the members' own records, and the series may have further members that aren't given here. A pair of members is compared in the methods that have both. The methods disagree on it if two put it in opposite orders, each by more than any stated margin, and it's otherwise too close to tell if one is within that margin. Signs are counted likewise. A percentage is null where the mean size is within the margin. Agreement between methods doesn't show that they're right.", "quantities": [{"quantity": "the top above the free molecule, in eV", "methods_and_checks": ["Plane-wave PAW DFT. rev-vdW-DF2 made the structures and vibrations, from starts that learned potentials proposed, and r²SCAN+rVV10, optB88-vdW and RPBE are single points on those structures. optB88-vdW is close kin to rev-vdW-DF2, so their agreement shows little. RPBE has no dispersion, so it binds large fragments too weakly, to the slab and to each other. A star marks what is adsorbed. Energies are electronic, with no zero-point energy unless they say so. PET-MAD ran with D3 dispersion. A covered cell keeps its whole layer, and no barrier to getting through that is counted. Against 15 barriers of small molecules on Ru, Rh, Ir and NiAl, derived from measurements (three are those of functionals that match molecular beams, one of them RPBE), the mean absolute error was 0.41 eV (46% of the mean size) in rev-vdW-DF2, 0.50 (55%) in r²SCAN+rVV10, 0.35 (39%) in optB88-vdW and 0.16 (18%) in RPBE. On average rev-vdW-DF2 put the 7 from the gas 0.56 eV (77%) too low, the 5 splittings on the surface 0.29 eV (31%) too low and the 3 recombinations 0.28 eV (22%) too high. In rev-vdW-DF2, 29 differences between them of over 0.2 eV (0.87 on average) were 58% off, and 86% had the right sign. So rev-vdW-DF2 missed our pass mark (0.2 eV and 25%, with differences under 50% off and 85% right in sign). RPBE met it. Trends between faces are barely tested. No measured case had a halogen, a precursor or a large ligand, or was on Mo or a silicide. That check is of clean faces. Among spectators only two values were checked, water's binding among O on Ru and CO's barrier to burning among O on Rh (with 0.44 of a layer, against the measured 0.5), and the mean absolute error was 0.18 eV (20% of the mean size) in rev-vdW-DF2, 0.33 (37%) in r²SCAN+rVV10, 0.18 (21%) in optB88-vdW and 0.27 (30%) in RPBE. These are too few for a pass."], "members": [{"member": "none", "rev-vdW-DF2": -4.94, "r²SCAN+rVV10": -5.62, "optB88-vdW": -4.67, "RPBE": -0.96}, {"member": "Me-amd*, 3 in the cell, or 1.8 a nm² (Me-amd is N,N'-dimethylacetamidinate, C4H9N2)", "note": "Its own record lists doubts.", "rev-vdW-DF2": -3.32, "r²SCAN+rVV10": -4.04, "optB88-vdW": -3.28, "RPBE": 1.76}, {"member": "Al*, 10 in the cell, or 5.9 a nm²", "note": "Its own record lists doubts.", "rev-vdW-DF2": -3.42, "r²SCAN+rVV10": -3.85, "optB88-vdW": -3.43, "RPBE": -0.2}, {"member": "CH3*, 10 in the cell, or 5.9 a nm²", "note": "Its own record lists doubts. ", "rev-vdW-DF2": -0.92, "r²SCAN+rVV10": -1.46, "optB88-vdW": -1.09, "RPBE": 4.34}, {"member": "CO*, 10 in the cell, or 5.9 a nm²", "note": "Its own record lists doubts.", "rev-vdW-DF2": -4.37, "r²SCAN+rVV10": -5.22, "optB88-vdW": -4.09, "RPBE": 1.43}, {"member": "NH*, 10 in the cell, or 5.9 a nm²", "note": "Its own record lists doubts. ", "rev-vdW-DF2": -2.15, "r²SCAN+rVV10": -2.8, "optB88-vdW": -2.1, "RPBE": 1.96}, {"member": "O*, 10 in the cell, or 5.9 a nm²", "note": "Its own record lists doubts. ", "rev-vdW-DF2": -2.79, "r²SCAN+rVV10": -3.41, "optB88-vdW": -2.78, "RPBE": 1.45}, {"member": "Si*, 10 in the cell, or 5.9 a nm²", "note": "Its own record lists doubts.", "rev-vdW-DF2": -3.03, "r²SCAN+rVV10": -3.56, "optB88-vdW": -2.94, "RPBE": 0.15}, {"member": "B*, 18 in the cell, or 10.6 a nm²", "note": "Its own record lists doubts.", "rev-vdW-DF2": -2.65, "r²SCAN+rVV10": -3.01, "optB88-vdW": -2.53, "RPBE": -0.06}, {"member": "H*, 20 in the cell, or 11.8 a nm²", "note": "Its own record lists doubts.", "rev-vdW-DF2": -3.32, "r²SCAN+rVV10": -4.04, "optB88-vdW": -2.94, "RPBE": 1.02}], "agreement": {"margin": 0.05, "all methods but RPBE": {"on_each_member's_sign": {"agree": 10, "disagree": 0}, "on_each_pair's_order": {"agree": 41, "disagree": 2, "too_close_to_tell": 2}}, "all methods": {"on_each_member's_sign": {"agree": 3, "disagree": 7}, "on_each_pair's_order": {"agree": 30, "disagree": 14, "too_close_to_tell": 1}}, "r²SCAN+rVV10 against rev-vdW-DF2": {"on_each_member's_sign": {"agree": 10, "disagree": 0}, "on_each_pair's_order": {"agree": 42, "disagree": 2, "too_close_to_tell": 1}, "mean_difference": -0.61, "mean_absolute_difference_as_percent_of_the_mean_size": 19.7, "mean_absolute_difference_in_changes_between_members_as_percent_of_their_mean_size": 13.6}, "optB88-vdW against rev-vdW-DF2": {"on_each_member's_sign": {"agree": 10, "disagree": 0}, "on_each_pair's_order": {"agree": 43, "disagree": 0, "too_close_to_tell": 2}, "mean_difference": 0.106, "mean_absolute_difference_as_percent_of_the_mean_size": 4.6, "mean_absolute_difference_in_changes_between_members_as_percent_of_their_mean_size": 14.9}, "RPBE against rev-vdW-DF2": {"on_each_member's_sign": {"agree": 3, "disagree": 7}, "on_each_pair's_order": {"agree": 32, "disagree": 11, "too_close_to_tell": 2}, "mean_difference": 4.18, "mean_absolute_difference_as_percent_of_the_mean_size": 135.2, "mean_absolute_difference_in_changes_between_members_as_percent_of_their_mean_size": 93.9}}}]}